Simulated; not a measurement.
{"formula": "CrP", "space_group": "Pnma", "property": "phonon spectrum", "method": {"name": "harmonic phonons by finite displacements in r²SCAN", "program": "The DFT code for the forces and phonopy 4.13 for the interpolation, with our own scripts for the force constants and sums", "known_error": "In our tests on crystals that r²SCAN makes magnetic metals, the highest optical frequency at Γ, without any longitudinal shift, was typically 4% from the measured one and at worst 19% (12 crystals), but it gave a stable ferromagnet (hcp Co) a large imaginary mode in two programs."}, "notes": ["The force constants are from frozen waves at 12 distinct wavevectors, on a superlattice that is at least 10 Å across.", "The electrons are smeared by 0.15 eV, which weakens any anomaly that comes from the Fermi surface.", "The sums over the modes are given whether or not the crystal survives to each temperature, and leave out anharmonicity, thermal expansion, the electrons' part and the spins' part.", "The k-points can move a metal's low modes far: in our tests a denser mesh raised one by half in one metal, and made a large imaginary one real in another.", "An instability that the Fermi surface causes between the calculated wavevectors could be missed, as could a weak one to a uniform strain.", "The Debye temperature is that of a Debye spectrum with the same mean frequency, and can lie far from the usual one, which rests on the sound waves.", "The dispersion's lines are in the reciprocal axes of the conventional cell, and run from Γ up to the wave that doubles the primitive cell. A point with * is interpolated, which is least sure for the lowest branches, and can make a real mode imaginary.", "Wavevectors q are in the reciprocal axes of the conventional cell.", "The remaining notes are on the crystal's structure and ground state.", "A non-collinear magnetic order, of which none was calculated, may be lower.", "r²SCAN can give a metal moments that are too large, or that the real one lacks, and can choose the wrong order."], "caution": "Some of these results are doubtful; see the notes after them.", "structure": {"cell": {"a": 5.367, "b": 3.481, "c": 5.962}, "sites": [["Cr", "4c", 0.0124, 0.25, 0.2078], ["P", "4c", 0.1995, 0.25, 0.5785]], "relaxed_in": "r²SCAN", "starting_structure": "a calculated one from the Materials Project"}, "values": {"has_imaginary_modes": false, "highest_frequency_cm-1": 391, "optical_frequencies_at_gamma_cm-1": [151, 162, 209, 214, 221, 231, 237, 257, 268, 290, 305, 305, 311, 313, 323, 337, 362, 369, 385, 388, 389], "frequencies_at_zone_boundary_cm-1": {"q = (0, 0, 1/2)": [100, 100, 139, 139, 167, 167, 205, 205, 228, 228, 261, 261, 285, 285, 312, 312, 323, 323, 360, 360, 374, 374, 391, 391], "q = (1/2, 0, 1/2)": [134, 134, 141, 141, 160, 160, 168, 168, 253, 253, 256, 256, 305, 305, 306, 306, 347, 347, 352, 352, 374, 374, 383, 383], "q = (1/2, 0, 0)": [146, 146, 151, 151, 162, 162, 186, 186, 217, 217, 240, 240, 310, 310, 320, 320, 343, 343, 351, 351, 373, 373, 382, 382], "q = (0, 1/2, 1/2)": [151, 151, 158, 158, 213, 213, 218, 218, 241, 241, 264, 264, 281, 281, 308, 308, 347, 347, 362, 362, 373, 373, 391, 391], "q = (0, 1/2, 0)": [169, 169, 175, 175, 189, 189, 201, 201, 229, 229, 247, 247, 311, 311, 312, 312, 347, 347, 362, 362, 370, 370, 388, 388], "q = (1/2, 1/2, 0)": [169, 169, 169, 169, 205, 205, 205, 205, 259, 259, 259, 259, 302, 302, 302, 302, 349, 349, 349, 349, 382, 382, 382, 382], "q = (1/2, 1/2, 1/2)": [186, 186, 186, 186, 201, 201, 201, 201, 236, 236, 236, 236, 322, 322, 322, 322, 350, 350, 350, 350, 378, 378, 378, 378]}, "dispersion_cm-1": {"(ζ, 0, 0)": {"ζ = 0": [0, 0, 0, 151, 162, 209, 214, 221, 231, 237, 257, 268, 290, 305, 305, 311, 313, 323, 337, 362, 369, 385, 387, 389], "ζ = 1/8*": [40, 43, 47, 154, 166, 203, 212, 222, 229, 235, 241, 275, 291, 306, 308, 315, 315, 317, 346, 361, 369, 383, 385, 389], "ζ = 1/4*": [78, 84, 90, 160, 176, 194, 196, 217, 219, 229, 233, 267, 301, 306, 313, 319, 319, 324, 357, 359, 371, 378, 380, 389], "ζ = 3/8*": [114, 120, 129, 171, 172, 173, 191, 202, 203, 227, 234, 252, 308, 309, 316, 320, 333, 335, 351, 366, 370, 374, 376, 387], "ζ = 1/2": [146, 146, 151, 151, 162, 162, 186, 186, 217, 217, 240, 240, 310, 310, 320, 320, 343, 343, 351, 351, 373, 373, 382, 382]}, "(0, ζ, 0)": {"ζ = 0": [0, 0, 0, 151, 162, 209, 214, 221, 231, 237, 257, 268, 290, 305, 305, 311, 313, 323, 337, 362, 369, 385, 387, 389], "ζ = 1/8*": [44, 60, 68, 164, 168, 209, 215, 216, 217, 232, 257, 267, 293, 295, 307, 324, 326, 328, 340, 360, 370, 384, 385, 390], "ζ = 1/4": [89, 114, 124, 190, 194, 195, 205, 208, 220, 220, 238, 261, 300, 301, 309, 326, 345, 348, 350, 355, 372, 374, 386, 391], "ζ = 3/8*": [131, 156, 158, 186, 195, 202, 202, 214, 225, 228, 228, 244, 307, 308, 309, 324, 347, 351, 361, 363, 365, 368, 386, 390], "ζ = 1/2": [169, 169, 175, 175, 189, 189, 201, 201, 229, 229, 247, 247, 311, 311, 312, 312, 347, 347, 362, 362, 370, 370, 388, 388]}, "(0, 0, ζ)": {"ζ = 0": [0, 0, 0, 151, 162, 209, 214, 221, 231, 237, 257, 268, 290, 305, 305, 311, 313, 323, 337, 362, 369, 385, 387, 389], "ζ = 1/8*": [26, 38, 46, 147, 164, 207, 210, 222, 231, 238, 258, 263, 290, 300, 306, 311, 316, 323, 340, 363, 368, 386, 386, 389], "ζ = 1/4*": [52, 76, 90, 136, 169, 200, 200, 224, 230, 239, 251, 261, 290, 292, 307, 312, 320, 324, 346, 366, 367, 384, 388, 390], "ζ = 3/8*": [77, 110, 120, 129, 165, 188, 195, 223, 226, 230, 254, 263, 286, 288, 310, 313, 322, 323, 354, 364, 369, 379, 390, 391], "ζ = 1/2": [100, 100, 139, 139, 167, 167, 205, 205, 228, 228, 261, 261, 285, 285, 312, 312, 323, 323, 360, 360, 374, 374, 391, 391]}}, "density_of_states": {"bin_width_cm-1": 20, "percent_of_modes": [0, 0, 0, 0, 1, 2, 3, 6, 8, 7, 6, 9, 7, 2, 5, 10, 4, 11, 11, 9]}, "mean_frequency_cm-1": 270, "mean_frequency_by_element_cm-1": {"Cr": 238, "P": 301}, "debye_temperature_of_the_mean_frequency_K": 517, "widest_gap_cm-1": 0, "zero_point_energy_meV_per_atom": 50.1, "vibrational_free_energy_meV_per_atom": {"50 K": 50, "100 K": 49, "200 K": 40, "298 K": 21, "600 K": -74, "1000 K": -259}, "vibrational_entropy_J_per_K_mol_atoms": {"50 K": 0.6, "100 K": 4.1, "200 K": 13.7, "298 K": 21.7, "600 K": 37.8, "1000 K": 50.2}, "isochoric_heat_capacity_J_per_K_mol_atoms": {"50 K": 2.0, "100 K": 9.1, "200 K": 18.2, "298 K": 21.5, "600 K": 24.0, "1000 K": 24.6}, "isochoric_specific_heat_at_298_K_J_per_g_K": 0.518, "mean_on_site_force_constant_N_per_m": {"Cr": 192, "P": 178}, "rms_displacement_along_one_axis_at_298_K_Å": {"Cr": 0.063, "P": 0.067}, "rms_displacement_along_one_axis_at_0_K_Å": {"Cr": 0.039, "P": 0.045}, "rms_displacement_by_axis_at_298_K_Å": {"Cr": {"a": 0.06, "b": 0.064, "c": 0.065}, "P": {"a": 0.071, "b": 0.066, "c": 0.064}}}, "measured": ["Measured: standard entropy 46 J/(mol K), or 23 J/(K·mol of atoms) (298 K).", "Measured: standard entropy 46 J/(mol K) (298 K)."], "ground_state": {"method": "r²SCAN", "program": "dft", "energy_above_hull_meV_per_atom": 0, "magnetic_order": "antiferromagnetic"}, "notes_on_the_results": {"notes": ["The zone's boundary is listed only where a wave doubles the cell. The softest mode there has 65% of its kinetic energy on Cr and 35% on P, and moves the atoms mostly along b.", "The spectrum has no gap wider than 6 cm⁻¹.", "It's calculated as a metal, without LO–TO splitting, so if the real crystal has a gap, the top of each band of modes may be too low.", "The forces are those of its calculated antiferromagnetic order at 0 K.", "The remaining notes are on the crystal's structure and ground state.", "Learned potentials relaxed some other structures of this formula and put them higher, and DFT didn't calculate them, so one may still be lower."]}, "run_times": {"this_property": ["r²SCAN single point, 45 runs (spin-polarised): from 19 s (8 atoms, 864 k-points) to 7.4 min (32 atoms, 6×6×6 k-mesh) on 16 vCPUs, summing to 91 min.", "phonopy, phonon spectrum and thermal properties from given force constants (8 atoms): 2 s on 4 vCPUs (AMD EPYC).", "phonopy, phonon density of states from given force constants (8 atoms): 2 s on 4 vCPUs (AMD EPYC).", "phonopy, phonon dispersion from given force constants (8 atoms): 2 s on 4 vCPUs (AMD EPYC).", "Together these used 24 vCPU-hours."]}}